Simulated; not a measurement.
{"fragment": "Mo(cyclo[CCHCHCHCH])(CH2CHCH2)(CO)2", "formula": "MoC10H9O2", "face": "Mo(321)", "about": "Part of a network of reactions for the thermal atomic layer deposition of Mo on itself. The slab was cut from the crystal at rev-vdW-DF2's lattice (a = 3.149 Å), and is 8.2 Å thick, with its lowest 45% of atoms held. It has narrow (110) terraces, between close-packed steps. In rev-vdW-DF2's tests of this slab with Cl, CO and an adatom, a finer k-mesh than the energies' moved an energy of adsorption by up to 0.02 eV (0.9%), a wider cell (where the site was the same) by 0.010 eV (0.5%), and more held layers by 0.007 eV (0.4%), where the percentages are of those energies' mean size.", "method": "Plane-wave PAW DFT. rev-vdW-DF2 made the structures and vibrations, from starts that learned potentials proposed, and r²SCAN+rVV10, optB88-vdW and RPBE are single points on those structures. optB88-vdW is close kin to rev-vdW-DF2, so their agreement shows little, and RPBE has no dispersion, so it binds large fragments too weakly. A star marks what is adsorbed. Each fragment is alone in its cell on a clean face, where a film that grows is crowded and rough. Energies are electronic, with no zero-point energy unless they say so. The slab is Mo99, with its lowest 45 atoms held, in a cell of 1.67 nm² by 25 Å, with a dipole correction. Its k-mesh is 2×2 shifted for structures and 2×2 shifted for energies, which are extrapolated from a Gaussian smearing of 0.2 eV. Each energy had a search for lower electronic states. rev-vdW-DF2's also tested for a magnet, and the other methods have spin only where it found one. Free molecules and solids were relaxed in rev-vdW-DF2 too, in cells and meshes of their own, and each method has one cutoff for them and the slab. Atoms count as bonded within 1.22 times the sum of their covalent radii plus 0.1 Å, and hollows of different stacking aren't told apart. Wavenumbers are with the slab held still, so by the reduced mass the stretch of a bond to one of its atoms is too low, by up to about half where that atom is much the lighter.", "search": "The learned potential PET-MAD relaxed 112 starts, which were made by docking it at random sites. It then tried 96 changes to the lowest. Another learned potential relaxed 144 more starts. DFT relaxed 5 of the proposed structures. Its state came from none of those searches' starts, but from a second search or a saddle's descent.", "known_errors": ["Against 9 binding energies of H, O and small molecules on Ru, Rh and Ir, derived from measurements, the mean absolute error was 0.33 eV (29% of the mean size) in rev-vdW-DF2, 0.49 (43%) in r²SCAN+rVV10, 0.33 (29%) in optB88-vdW and 0.29 (25%) in RPBE. In rev-vdW-DF2, all of them were too strong. RPBE's error is mostly that of NH₃ and two alkanes, which it binds too weakly or not at all. In rev-vdW-DF2, 7 differences between them of over 0.2 eV (0.61 on average) were 25% off, and 100% had the right sign. So rev-vdW-DF2 missed our pass mark (0.2 eV and 25%, with differences under 50% off and 85% right in sign). Trends between faces are barely tested. No measured case had a halogen, a precursor or a large ligand, or was on Mo or a compound.", "In all 26 whole reactions that were checked against tabulated enthalpies (of metal halides, carbonyls and RuO₄), all four methods put the way from the gaseous precursor to the film too far uphill, by a mean 1.6 to 1.9 eV a molecule (47% to 57% of the mean size). Their spread doesn't show this error, and how it's shared among the steps is unknown.", "A random 75 early fragments were searched again, about three times as hard and from another seed. In rev-vdW-DF2 that found a state over 0.1 eV lower (3% of a mean formation energy) in 6 of them, by at most 0.8 eV. The larger ones among them had had about 50 to 65 starts on PET-MAD, where later ones have 112."], "first_starts_that_became_something_else_on_PET-MAD": {"Mo(cyclo[C(CO)CHCHCHCH])(CH2CHCH2)(CO)*": 10, "Mo(cyclo[CCHCHCHCH])(CH2CHCH2)(CO)* + CO*": 7, "Mo(cyclo[CCCHCHCH])(CH2CHCH2)(CO)2* + H*": 5, "Mo(cyclo[CCHCHCHCH])(CO)2* + CH2CHCH2*": 3, "others": 24}, "formation_energy_eV": {"reaction": "Mo(solid) + 10 CH4(g) + 2 H2O(g) → Mo(cyclo[CCHCHCHCH])(CH2CHCH2)(CO)2* + 17.5 H2(g)", "rev-vdW-DF2": 6.67, "r²SCAN+rVV10": 7.52, "optB88-vdW": 6.95, "RPBE": 11.17, "range": "4.50 eV, 56% of their mean size (0.85 eV without RPBE)", "signs": "agree"}, "in_rev-vdW-DF2": {"bonded": "Mo to 6 Mo; C to 3 Mo (×2); H to 1 Mo (×2); C to 1 Mo (×3); C to 2 Mo (×4); C to 4 Mo; O to 3 Mo; O to 1 Mo", "bonds_to_the_slab_Å": {"Mo1–Mo(s)": [2.56, 2.65, 2.81, 2.93, 2.97, 3.0], "C2–Mo(s)": [2.38, 2.43, 2.47], "H3–Mo(s)": [2.14], "C5–Mo(s)": [2.16], "C7–Mo(s)": [2.3, 2.46], "H8–Mo(s)": [2.14], "C10–Mo(s)": [2.53, 2.55], "C11–Mo(s)": [2.37, 2.47], "C13–Mo(s)": [2.35, 2.47], "C15–Mo(s)": [2.27], "C17–Mo(s)": [2.44], "C19–Mo(s)": [2.21, 2.24, 2.32, 2.39], "O20–Mo(s)": [2.19, 2.3, 2.39], "C21–Mo(s)": [2.36, 2.37, 2.44], "O22–Mo(s)": [2.13]}, "own_bonds_Å": {"C2–H3": 1.14, "C2–C5": 1.47, "Mo1–C7": 2.66, "C5–C7": 1.46, "Mo1–C10": 2.16, "C10–C11": 1.51, "C11–C13": 1.5, "C13–C15": 1.45, "C10–C17": 1.46, "C15–C17": 1.43, "Mo1–C19": 2.19, "C19–O20": 1.4, "Mo1–C21": 2.1, "C21–O22": 1.29}, "bader_charge_e": -3.8, "bader_charges_e": {"Mo1": 0.85, "C2": -0.39, "C5": -0.17, "C7": -0.38, "C10": -0.46, "C11": -0.28, "C13": -0.29, "C15": -0.18, "C17": -0.18, "C19": -0.4, "O20": -1.07, "C21": 0.02, "O22": -1.12}, "work_function_eV": {"clean": 4.46, "with_it": 4.02}, "d_band_centre_of_the_bonded_atoms_when_clean_eV": -0.19, "largest_move_of_a_slab_atom_Å": 0.22, "wavenumbers_cm-1": "115 122 139 148 149 153 181 189 223 235 242 244 273 294 307 319 319 325 353 365 372 389 406 446 451 517 543 552 667 683 698 706 725 750 785 817 845 872 909 915 940 950 999 1030 1030 1075 1089 1104 1141 1172 1232 1243 1269 1303 1309 1324 1325 2476 2563 2830 2840 2987 3015 3054 3056 3105", "poses_and_their_eV_above_it_on_the_structures_mesh": [["Mo to 6 Mo; C to 3 Mo (×2); H to 1 Mo (×2); C to 1 Mo (×3); C to 2 Mo (×4); C to 4 Mo; O to 3 Mo; O to 1 Mo", 0.0], ["Mo to 6 Mo; C to 1 Mo (×3); C to 2 Mo (×4); O to 1 Mo (×2); C to 4 Mo", 0.18], ["Mo to 5 Mo; C to 2 Mo (×3); H to 1 Mo; C to 1 Mo (×3); C to 3 Mo; O to 2 Mo (×2); C to 4 Mo", 0.46], ["Mo to 6 Mo; C to 2 Mo (×6); H to 1 Mo; C to 1 Mo; C to 4 Mo; O to 3 Mo", 0.57], ["Mo to 6 Mo; C to 2 Mo (×3); H to 1 Mo; C to 1 Mo (×4); C to 4 Mo; O to 3 Mo", 0.58]], "structure_Å": "Mo1 0.00 0.00 0.78; C2 2.80 -3.66 1.31; H3 2.14 -4.59 1.40; H4 3.85 -3.96 1.55; C5 2.33 -2.52 2.11; H6 2.99 -2.07 2.86; C7 0.92 -2.16 2.02; H8 0.24 -3.06 2.12; H9 0.58 -1.39 2.75; C10 -1.30 1.57 1.49; C11 -2.79 1.46 1.65; H12 -3.19 0.60 2.20; C13 -3.26 2.84 2.02; H14 -4.21 3.04 2.53; C15 -2.09 3.65 2.29; H16 -2.11 4.61 2.82; C17 -0.93 2.92 1.92; H18 0.09 3.21 2.16; C19 -1.79 -1.18 0.36; O20 -2.35 -2.35 0.88; C21 1.54 1.43 0.71; O22 2.33 2.28 1.27; Mo(s) -0.44 -0.87 -1.59; Mo(s) 1.89 0.53 -1.45; Mo(s) -2.51 0.70 -0.57; Mo(s) -0.19 2.19 -0.70; Mo(s) -0.39 -2.89 0.08; Mo(s) 2.13 -1.70 0.12; Mo(s) 1.70 -4.61 -0.69; Mo(s) 4.11 -3.32 -0.71; Mo(s) -4.49 2.32 0.08; Mo(s) -2.17 3.83 0.03; Mo(s) -2.83 -2.20 -1.45; Mo(s) -2.74 -4.44 0.02; Mo(s) 2.25 3.40 -0.54"}, "notes_on_the_results": {"doubts": ["It has a ring that lies on the slab, and holds its Mo by only one carbon, so it's well on the way to splitting."]}, "run_times": ["a search for a fragment's poses with the learned potential PET-MAD (121 atoms): 1,465 s on 16 vCPUs (AMD EPYC).", "relaxations with a learned potential, and not DFT (121 atoms): 40 s on one shared H100.", "rev-vdW-DF2 relaxation of a slab, 6 runs (99 to 121 atoms): 82 to 1,348 s each on 16 vCPUs (AMD EPYC, Intel Xeon).", "rev-vdW-DF2 single point on a slab, with a search for lower electronic states, 3 runs (99 to 121 atoms): 57 to 1,516 s each on 16 vCPUs (AMD EPYC, Intel Xeon).", "r²SCAN+rVV10 single point on a slab, with a search for lower electronic states, 2 runs (99 to 121 atoms): 197 to 1,210 s each on 16 vCPUs (AMD EPYC, Intel Xeon).", "optB88-vdW single point on a slab, with a search for lower electronic states, 2 runs (99 to 121 atoms): 86 to 90 s each on 16 vCPUs (AMD EPYC).", "RPBE single point on a slab, with a search for lower electronic states, 2 runs (99 to 121 atoms): 51 to 111 s each on 16 vCPUs (AMD EPYC, Intel Xeon).", "rev-vdW-DF2 force constants of an adsorbate by finite differences in the DFT code, 4 runs (121 atoms): 953 to 3,139 s each on 16 vCPUs (AMD EPYC, Intel Xeon)."]}